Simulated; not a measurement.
{"formula": "CrMoF6", "space_group": "R-3", "property": "quasiparticle band gap", "method": {"name": "G₀W₀ from r²SCAN, without phonons or spin–orbit coupling, but for the values that name the coupling", "program": "VASP 6.6.1", "known_error": "In our tests on 16 magnetic insulators of 3d metals, G₀W₀ from r²SCAN missed the measured gap, mostly an optical one, by 0.35 eV on average and by 1.1 at worst, and was usually too narrow."}, "notes": ["The least direct gap is taken within one spin.", "Excitations within a partly filled d shell can absorb light far below this gap.", "VASP gives the quasiparticle levels, in the ground state's magnetic order, and our own scripts extrapolate them in k-points and basis and interpolate them between k-points.", "Coordinates of k are in the reciprocal axes of the conventional cell.", "The remaining notes are on the crystal's structure and ground state.", "The gap in r²SCAN+U may be too narrow, but a U on Mo or W can also open a gap in a crystal that is really a metal.", "r²SCAN+U can choose the wrong magnetic order, or give one to a crystal that really has none."], "caution": "Some of these results are doubtful; see the notes after them.", "values": {"band_gap_eV": 4.47, "gap_type": "between opposite spins", "valence_top_at": "zone-boundary point k = (0, 0, 1.5)", "conduction_bottom_at": "zone-boundary point k = (0, 0.5, 1)", "least_direct_gap_eV": 5.33, "least_direct_gap_at": "zone-boundary point k = (0, 0.5, 1)", "numerical_error_eV": 0.1, "band_gap_with_spin_orbit_eV": 4.42, "band_gap_in_r²SCAN_eV": 1.72, "distance_between_the_two_spins'_valence_tops_eV": 1.09, "distance_between_the_two_spins'_conduction_bottoms_eV": 0.8, "quasiparticle_weight_at_valence_top": 0.76, "quasiparticle_weight_at_conduction_bottom": 0.72}, "structure": {"cell": {"a": 5.067, "c": 13.883}, "sites": [["Cr", "3a", 0, 0, 0], ["Mo", "3b", 0, 0, 0.5], ["F", "18f", 0.0156, 0.3725, 0.7467]], "relaxed_in": "r²SCAN+U (U = 1 eV on Cr and 2.7 eV on Mo)", "starting_structure": "a calculated one from the Materials Project"}, "ground_state": {"method": "r²SCAN+U", "program": "our DFT code", "energy_above_hull_meV_per_atom": 0, "band_gap_eV": 3.07, "magnetic_order": "ferrimagnetic"}, "notes_on_the_results": {"notes": ["The d orbitals of Cr and Mo are filled as in the ground state, but neither r²SCAN nor G₀W₀ has a U.", "The valence top is in the spin of the negative moments, and the conduction bottom in the other.", "The valence top of the spin of the negative moments lies 1.09 eV above the other spin's, and the conduction bottom of the spin of the positive moments lies 0.80 eV below the other spin's. The two bottoms lie 0.74 eV apart in r²SCAN+U and 0.64 eV apart in r²SCAN.", "By their charge within the atoms' spheres, at the nearest k-points that were calculated, the states at the top are 70% Mo d and 14% F p, and those at the bottom 64% Cr d and 19% Mo d. Those at the other spin's bottom are 63% Cr d and 20% Mo d. In these runs r²SCAN's own gap is 1.72 eV. The electrons' permittivity ε∞, in the RPA on r²SCAN's orbitals, is 2.8 on the finest mesh. The quasiparticles' weights Z are 0.76 at the top and 0.72 at the bottom.", "Convergence: meshes of 8 and 12 k-points, with the screening and the empty bands cut off at 100 eV, put the two edge states 4.65 eV apart. Extrapolating the mesh changes that by +0.05 eV, and extrapolating the basis by −0.23 eV. These steps are numerical, and only their sum is G₀W₀'s gap. The basis's effect was found on a coarse mesh, with cutoffs of up to 400 eV, and carried to these states by a fit on their orbitals. The gap's numerical error is about ±0.10 eV, mostly from the k-mesh. The error of the conduction bottoms' distance is about ±0.09 eV.", "With spin–orbit coupling and the spins along c, the gap is 4.42 eV and the two spins' conduction bottoms lie 0.82 eV apart. The shifts are those of like states in self-consistent r²SCAN+U, at the edges' k-points and others near them in energy. That run has a U of 4 eV, starts from the collinear filling of the d orbitals, and tries no other.", "The remaining notes are on the crystal's structure and ground state.", "The crystal's relaxation began in space group P-1 with 8 atoms in the primitive cell, and ended within 0.03 Å of the higher symmetry of space group R-3."]}, "run_times": {"this_property": ["Our DFT code, r²SCAN+U single point with band energies (8 atoms, 448 k-points, bands at 4 k-points, spin-polarised): 13 s on 16 vCPUs (AMD EPYC)."]}}